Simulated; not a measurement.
{"formula": "MgCdSn2P4", "space_group": "I-4", "property": "infrared spectrum", "method": {"name": "r²SCAN+rVV10, from the harmonic vibrations at Γ and the Born charges, with the response to a field in r²SCAN", "program": "dft", "known_error": "In our tests of r²SCAN on 200 measured infrared and Raman lines of 41 crystals, half of the frequencies were within 1.6% and nine in ten within 7%, soft ones worst, but no intensity was compared with a measurement."}, "notes": ["By symmetry, the optical modes are 3A, seen in Raman spectra alone; and 6B + 6E, seen in both Raman and infrared spectra.", "The lines are at their harmonic, transverse frequencies. Stability away from Γ wasn't calculated. Only some are described one by one, mostly the strongest. Intensities are areas, averaged over directions and for a mole of the formula as it's written. A relative one has the largest as 100. Brackets give the direction of the field that is absorbed. Only the main shares of the kinetic energy are given. A line with no motion named may still stretch bonds.", "The values leave out spin–orbit coupling.", "The remaining notes are on the crystal's structure and ground state.", "The gap in r²SCAN+rVV10 is typically 20 to 30% too narrow, by our tests."], "caution": "Some of these results are doubtful; see the notes after them.", "structure": {"cell": {"a": 5.9, "c": 11.491}, "sites": [["Mg", "2a", 0, 0, 0], ["Cd", "2c", 0, 0.5, 0.25], ["Sn", "2b", 0, 0, 0.5], ["Sn", "2d", 0, 0.5, 0.75], ["P", "8g", 0.2447, 0.2529, 0.6236]], "relaxed_in": "r²SCAN+rVV10", "starting_structure": "a calculated one from the Open Quantum Materials Database"}, "values": {"infrared_active_lines": 12, "strongest_line_cm-1": 351, "its_intensity_km_per_mol": 751, "total_intensity_km_per_mol": 2896, "highest_polar_longitudinal_frequency_cm-1": 377, "lines": [{"frequency_cm-1": 70, "symmetry": "E (⊥ c)", "relative_intensity": 0, "raman_active": true, "kinetic_energy": "Cd 42%, Sn 33%, P 19%"}, {"frequency_cm-1": 195, "symmetry": "E (⊥ c)", "relative_intensity": 6, "raman_active": true, "kinetic_energy": "Mg 32%, Sn 27%, P 26%"}, {"frequency_cm-1": 208, "symmetry": "B (∥ c)", "relative_intensity": 7, "raman_active": true, "kinetic_energy": "Sn 41%, Mg 23%, P 21%"}, {"frequency_cm-1": 297, "symmetry": "E (⊥ c)", "relative_intensity": 85, "raman_active": true, "kinetic_energy": "P 74%"}, {"frequency_cm-1": 307, "symmetry": "B (∥ c)", "relative_intensity": 76, "raman_active": true, "kinetic_energy": "P 72%, Mg 15%"}, {"frequency_cm-1": 335, "symmetry": "E (⊥ c)", "relative_intensity": 70, "raman_active": true, "kinetic_energy": "P 83%", "motion": "stretches Sn–P"}, {"frequency_cm-1": 348, "symmetry": "B (∥ c)", "relative_intensity": 26, "raman_active": true, "kinetic_energy": "P 87%", "motion": "stretches Sn–P"}, {"frequency_cm-1": 351, "symmetry": "E (⊥ c)", "relative_intensity": 100, "raman_active": true, "kinetic_energy": "P 56%, Mg 40%", "motion": "stretches Mg–P"}, {"frequency_cm-1": 369, "symmetry": "B (∥ c)", "relative_intensity": 14, "raman_active": true, "kinetic_energy": "P 66%, Mg 33%", "motion": "stretches Mg–P"}], "all_absorbing_lines_cm-1": [70, 76, 107, 116, 195, 208, 297, 307, 335, 348, 351, 369], "their_relative_intensities": [0, 0, 1, 1, 6, 7, 85, 76, 70, 26, 100, 14]}, "ground_state": {"method": "r²SCAN+rVV10", "program": "dft", "energy_above_hull_meV_per_atom": 0, "magnetic_order": "none"}, "notes_on_the_results": {"notes": ["The second strongest line, at 297 cm⁻¹, is 85% as strong as the strongest, so a small error could make them change places.", "The Born charges, as means over directions and each element's atoms, are 1.87 for Mg, 1.99 for Cd, 2.67 for Sn and −2.30 for P."]}, "run_times": {"this_property": ["r²SCAN+rVV10 finite-difference Γ-point phonons with their ground state (8 atoms, 128 k-points): 5.4 min on 16 vCPUs (AMD EPYC).", "r²SCAN DFPT permittivity and Born charges with their ground state (8 atoms, 128 k-points, 720-point k-mesh for the field's response in a reduced basis): 6.8 min on 16 vCPUs (AMD EPYC).", "Together these used 3.3 vCPU-hours."]}}